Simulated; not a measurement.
{"formula": "SrYCu10", "space_group": "Pmmm", "property": "Bader charges", "method": {"name": "r²SCAN, with Bader's analysis of the density", "program": "our DFT code", "known_error": "In our tests on over 100 crystals, our DFT code's and VASP's mean charges of an element differed by 0.01 e in the median, and by about 0.3 e at most, in perchlorates, where our DFT code's match a calculation with all the electrons."}, "notes": ["A Bader charge is not an oxidation state: in a salt it's usually smaller, and in an alloy it also counts how the atoms share the space.", "Our own script averages the atoms' charges, and gives any maximum of the density on a bond between two like atoms of a non-metal or metalloid to those atoms.", "Electrons between the atoms, as in an electride, count as an atom's unless the density has a maximum there."], "structure": {"cell": {"a": 4.002, "b": 5.115, "c": 8.846}, "sites": [["Sr", "1a", 0, 0, 0], ["Y", "1g", 0, 0.5, 0.5], ["Cu", "1d", 0.5, 0, 0.5], ["Cu", "1f", 0.5, 0.5, 0], ["Cu", "2q", 0, 0, 0.3394], ["Cu", "2r", 0, 0.5, 0.1745], ["Cu", "4v", 0.5, 0.2564, 0.2597]], "relaxed_in": "r²SCAN", "starting_structure": "a calculated one from the Alexandria database"}, "values": {"mean_charges_e": {"Sr": 1.33, "Y": 1.75, "Cu": -0.31}, "mean_basin_volumes_Å3": {"Sr": 17.4, "Y": 15.2, "Cu": 14.8}}, "ground_state": {"method": "r²SCAN", "program": "our DFT code", "energy_above_hull_meV_per_atom": 2, "magnetic_order": "none"}, "run_times": {"this_property": ["Our DFT code, r²SCAN single point with Bader charges (12 atoms, 480 k-points): 78 s on 4 vCPUs (AMD EPYC)."]}}